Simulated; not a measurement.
{"fragment": "Zr(cyclo[CCHCHCHCH])Cp", "formula": "ZrC10H9", "abbreviations": {"Cp": "cyclopentadienyl, C5H5"}, "face": "ZrSi₂(021)", "about": "Part of a network of reactions for the thermal atomic layer deposition of ZrSi2 on itself. The slab was cut from the crystal at rev-vdW-DF2's lattice (a = 3.698, b = 14.789, c = 3.674 Å), and is 8.9 Å thick, with its lowest 56% of atoms held and Si outermost. In rev-vdW-DF2 it had the lowest surface energy, by only 2.8%, of 36 endings of 9 low-index faces that aren't polar, each in its smallest cell, at chemical potentials midway between those of the film's equilibria with its two neighbouring solids. In rev-vdW-DF2's tests of this slab with Cl, CO and an adatom, a finer k-mesh than the energies' moved an energy of adsorption by up to 0.02 eV (1.3%), a wider cell (where the site was the same) by 0.03 eV (2.3%), and more held layers by 0.10 eV (7.1%), where the percentages are of those energies' mean size. By rev-vdW-DF2's static energies this ending would take up more Si even at the film's Si-poor limit, so a lone fragment here binds to a face that would probably be partly covered.", "method": "Plane-wave PAW DFT. rev-vdW-DF2 made the structures and vibrations, from starts that learned potentials proposed, and r²SCAN+rVV10, optB88-vdW and RPBE are single points on those structures. optB88-vdW is close kin to rev-vdW-DF2, so their agreement shows little, and RPBE has no dispersion, so it binds large fragments too weakly. A star marks what is adsorbed. Each fragment is alone in its cell on a clean face, where a film that grows is crowded and rough. Energies are electronic, with no zero-point energy unless they say so. The slab is Zr30Si60, with its lowest 50 atoms held, in a cell of 1.53 nm² by 27.5 Å, with a dipole correction. Its k-mesh is 2×2 shifted for structures and 2×2 shifted for energies, which are extrapolated from a Gaussian smearing of 0.2 eV. Each energy had a search for lower electronic states. rev-vdW-DF2's also tested for a magnet, and the other methods have spin only where it found one. Free molecules and solids were relaxed in rev-vdW-DF2 too, in cells and meshes of their own, and each method has one cutoff for them and the slab. Atoms count as bonded within 1.22 times the sum of their covalent radii plus 0.1 Å, and hollows of different stacking aren't told apart. Wavenumbers are with the slab held still, so by the reduced mass the stretch of a bond to one of its atoms is too low, by up to about half where that atom is much the lighter.", "search": "The learned potential PET-MAD relaxed 112 starts, which were made by docking it at random sites. It then tried 96 changes to the lowest. Another learned potential relaxed 144 more starts. DFT relaxed 4 of the proposed structures.", "known_errors": ["Against 9 binding energies of H, O and small molecules on Ru, Rh and Ir, derived from measurements, the mean absolute error was 0.33 eV (29% of the mean size) in rev-vdW-DF2, 0.49 (43%) in r²SCAN+rVV10, 0.33 (29%) in optB88-vdW and 0.29 (25%) in RPBE. In rev-vdW-DF2, all of them were too strong. RPBE's error is mostly that of NH₃ and two alkanes, which it binds too weakly or not at all. In rev-vdW-DF2, 7 differences between them of over 0.2 eV (0.61 on average) were 25% off, and 100% had the right sign. So rev-vdW-DF2 missed our pass mark (0.2 eV and 25%, with differences under 50% off and 85% right in sign). Trends between faces are barely tested. No measured case had a halogen, a precursor or a large ligand, or was on Mo or a compound.", "In all 26 whole reactions that were checked against tabulated enthalpies (of metal halides, carbonyls and RuO₄), all four methods put the way from the gaseous precursor to the film too far uphill, by a mean 1.6 to 1.9 eV a molecule (47% to 57% of the mean size). Their spread doesn't show this error, and how it's shared among the steps is unknown.", "A random 75 early fragments were searched again, about three times as hard and from another seed. In rev-vdW-DF2 that found a state over 0.1 eV lower (3% of a mean formation energy) in 6 of them, by at most 0.8 eV. The larger ones among them had had about 50 to 65 starts on PET-MAD, where later ones have 112."], "first_starts_that_became_something_else_on_PET-MAD": {"Zr([CH]1[CH][CH][C]([CH]2[CH][CH][CH][CH]2)[CH]1)*": 9, "Zr(cyclo[CCHCHCHCH])2* + H*": 2, "ZrH(cyclo[CCHCCHCH])(Cp)*": 1, "ZrH(cyclo[CCHCHCHCH])2*": 1}, "formation_energy_eV": {"reaction": "Zr(solid) + 10 CH4(g) → Zr(cyclo[CCHCHCHCH])(Cp)* + 15.5 H2(g)", "rev-vdW-DF2": 7.35, "r²SCAN+rVV10": 8.48, "optB88-vdW": 7.27, "RPBE": 10.12, "range": "2.85 eV, 34% of their mean size (1.21 eV without RPBE)", "signs": "agree"}, "in_rev-vdW-DF2": {"bonded": "Zr to 2 Si and 1 Zr; C to 1 Si and 1 Zr", "bonds_to_the_slab_Å": {"Zr1–Si(s)": [2.71, 2.71], "Zr1–Zr(s)": [3.2], "C12–Si(s)": [1.95], "C12–Zr(s)": [2.56]}, "own_bonds_Å": {"Zr1–C2": 2.52, "Zr1–C4": 2.53, "C2–C4": 1.42, "Zr1–C6": 2.53, "C4–C6": 1.42, "Zr1–C8": 2.51, "C6–C8": 1.42, "Zr1–C10": 2.51, "C2–C10": 1.42, "C8–C10": 1.43, "Zr1–C12": 2.7, "Zr1–C13": 2.63, "C12–C13": 1.45, "Zr1–C15": 2.53, "C13–C15": 1.4, "Zr1–C17": 2.53, "C15–C17": 1.44, "Zr1–C19": 2.62, "C12–C19": 1.45, "C17–C19": 1.4}, "bader_charge_e": -0.03, "bader_charges_e": {"Zr1": 1.62, "C2": -0.15, "C4": -0.16, "C6": -0.14, "C8": -0.15, "C10": -0.15, "C12": -0.85, "C13": -0.14, "C15": -0.15, "C17": -0.15, "C19": -0.14}, "work_function_eV": {"clean": 4.93, "with_it": 3.87}, "d_band_centre_of_the_bonded_atoms_when_clean_eV": 1.31, "largest_move_of_a_slab_atom_Å": 0.12, "wavenumbers_cm-1": "44 64 66 80 98 140 154 213 222 249 256 283 304 314 316 587 590 597 599 783 790 798 801 809 823 826 833 841 880 884 889 900 994 1001 1003 1038 1042 1045 1052 1116 1121 1169 1240 1279 1346 1352 1355 1395 1415 1415 1420 3089 3090 3090 3129 3134 3138 3144 3145 3157", "poses_and_their_eV_above_it_on_the_structures_mesh": [["Zr to 2 Si and 1 Zr; C to 1 Si and 1 Zr", 0.0], ["Zr to 2 Si and 2 Zr; C to 1 Si; C to 1 Zr", 0.62], ["Zr to 2 Si and 2 Zr; C to 1 Si", 0.63]], "structure_Å": "Zr1 0.00 0.00 1.81; C2 2.09 0.62 3.08; H3 3.02 0.08 2.91; C4 1.67 1.80 2.41; H5 2.24 2.34 1.65; C6 0.43 2.21 2.96; H7 -0.13 3.10 2.67; C8 0.07 1.28 3.97; H9 -0.82 1.34 4.59; C10 1.10 0.30 4.05; H11 1.14 -0.53 4.75; C12 -1.70 -1.92 0.97; C13 -0.70 -2.53 1.81; H14 -0.01 -3.31 1.49; C15 -0.81 -2.01 3.11; H16 -0.22 -2.33 3.97; C17 -1.89 -1.06 3.12; H18 -2.26 -0.52 3.99; C19 -2.42 -1.00 1.83; H20 -3.28 -0.41 1.52; Zr(s) -0.76 -0.87 -1.17; Si(s) 1.90 -0.77 0.04; Si(s) -0.97 1.79 0.03; Si(s) -2.54 -2.85 -0.53"}, "run_times": ["a search for a fragment's poses with the learned potential PET-MAD (110 atoms): 1,240 s on 16 vCPUs (Intel Xeon).", "relaxations with a learned potential, and not DFT (110 atoms): 41 s on one shared H100.", "rev-vdW-DF2 relaxation of a slab, 5 runs (90 to 110 atoms): 52 to 1,196 s each on 16 vCPUs (AMD EPYC, Intel Xeon).", "rev-vdW-DF2 single point on a slab, with a search for lower electronic states, 3 runs (90 to 110 atoms): 38 to 277 s each on 16 vCPUs (AMD EPYC, Intel Xeon).", "r²SCAN+rVV10 single point on a slab, with a search for lower electronic states, 2 runs (90 to 110 atoms): 129 to 430 s each on 16 vCPUs (AMD EPYC, Intel Xeon).", "optB88-vdW single point on a slab, with a search for lower electronic states, 2 runs (90 to 110 atoms): 41 to 42 s each on 16 vCPUs (AMD EPYC, Intel Xeon).", "RPBE single point on a slab, with a search for lower electronic states, 2 runs (90 to 110 atoms): 26 to 39 s each on 16 vCPUs (AMD EPYC).", "rev-vdW-DF2 force constants of an adsorbate by finite differences in the DFT code, 4 runs (110 atoms): 567 to 1,066 s each on 16 vCPUs (AMD EPYC, Intel Xeon)."]}